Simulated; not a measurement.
{"formula": "Ca4SiP", "space_group": "I4_1/amd", "property": "Bader charges", "method": {"name": "r²SCAN, with Bader's analysis of the density", "program": "our DFT code", "known_error": "In our tests on over 100 crystals, our DFT code's and VASP's mean charges of an element differed by 0.01 e in the median, and by about 0.3 e at most, in perchlorates, where our DFT code's match a calculation with all the electrons."}, "notes": ["A Bader charge is not an oxidation state: in a salt it's usually smaller, and in an alloy it also counts how the atoms share the space.", "Our own script averages the atoms' charges, and gives any maximum of the density on a bond between two like atoms of a non-metal or metalloid to those atoms.", "Electrons between the atoms, as in an electride, count as an atom's unless the density has a maximum there."], "structure": {"origin_choice": 2, "cell": {"a": 6.976, "c": 13.972}, "sites": [["Ca", "16f", 0.2503, 0, 0], ["Si", "4a", 0, 0.75, 0.125], ["P", "4b", 0, 0.25, 0.375]], "relaxed_in": "r²SCAN", "starting_structure": "a calculated one from the Alexandria database"}, "values": {"mean_charges_e": {"Ca": 1.32, "Si": -2.88, "P": -2.39}, "mean_basin_volumes_Å3": {"Ca": 16.6, "Si": 56.2, "P": 47.5}}, "ground_state": {"method": "r²SCAN", "program": "our DFT code", "energy_above_hull_meV_per_atom": 18, "magnetic_order": "none"}, "run_times": {"this_property": ["Our DFT code, r²SCAN single point with Bader charges (12 atoms, 245 k-points): 26 s on 4 vCPUs (Intel Xeon)."]}}